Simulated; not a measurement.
{"formula": "YCo4B", "space_group": "P6/mmm", "property": "phonon-limited electrical resistivity", "method": {"name": "An attempt at harmonic phonons and their coupling to each spin's electrons by linear response in PBEsol, without spin–orbit coupling", "program": "dft", "known_error": "It leaves out magnons and disorder of the spins, and in our tests it gave 0.24 to 0.79 times the measured resistivities of seven magnets that are ordered at 300 K, and Fe's current a polarisation of 21%, against 77% measured in a film (arXiv:2412.20531)."}, "notes": ["It's in PBEsol since we don't run r²SCAN's linear response on magnets.", "The remaining notes are on the crystal's structure and ground state.", "r²SCAN puts the magnetic metals Cr, Fe and Co too low in energy beside many of their compounds, so one that has been made can seem unstable, most of all where that element is among its competing phases.", "r²SCAN can give a metal moments that are too large, or that the real one lacks, and can choose the wrong order."], "caution": "The crystal's structure or ground state is in some doubt; see the notes after the results.", "values": {"resistivity_300K_microohm_cm": null}, "structure": {"cell": {"a": 5.023, "c": 6.759}, "sites": [["Y", "1a", 0, 0, 0], ["Y", "1b", 0, 0, 0.5], ["Co", "2c", "1/3", "2/3", 0], ["Co", "6i", 0.5, 0, 0.2859], ["B", "2d", "1/3", "2/3", 0.5]], "relaxed_in": "r²SCAN", "starting_structure": "a measured one from the Crystallography Open Database"}, "measured": ["The measured Curie temperature is 380 K, by magnetometry, on a polycrystal (Caraballo Vivas, arXiv:1707.09868, 2017)."], "ground_state": {"method": "r²SCAN", "program": "dft", "energy_above_hull_meV_per_atom": 57, "magnetic_order": "ferromagnetic", "kind_of_order_is_decided_in_this_method": false}, "notes_on_the_results": {"notes": ["No value is given. In PBEsol it has an imaginary harmonic phonon, of 4.4i meV at q = (0.5, 0, 0) in the reciprocal axes of the cell that is given. In this magnetic order the crystal may distort, or be held by its atoms' own motion, or the functional may be wrong. A mode this small can also come from too few k-points. In that phonon, Co has 80% of the atoms' mean square displacement and Y 16%. That displacement is 86% in the plane of a and b and 14% along c. Of the mean square motion between Co and its nearest neighbours (Co and B), 4% is along the bonds and the rest across them. The run stops at the first phonon past about 2.5i meV, so any that it hadn't reached may be more strongly imaginary. For the linear response, the crystal was first relaxed again in PBEsol, where its volume is 3.8% smaller. The moments within its atoms' spheres are 33% below the ground state's, and its net moment is 3.37 μB per formula unit, against the ground state's 4.51.", "The remaining notes are on the crystal's structure and ground state.", "The magnetic order is undecided, since no other order was obtained on this structure.", "A distortion to a lower symmetry strains the crystal by up to 1.4% and shifts atoms by up to 0.03 Å, which is averaged out in the structure that is given."]}, "run_times": {"this_property": ["PBEsol single point (12 atoms, 60 k-points, spin-polarised): 12 s on 4 vCPUs (AMD EPYC).", "PBEsol relaxation, 2 runs (12 atoms, spin-polarised): 18 s (640 k-points, 4 steps) and 23 s (240 k-points, 9 steps) on 16 vCPUs (AMD EPYC).", "PBEsol DFPT electron–phonon coupling with its ground state and Boltzmann resistivity, stopped early after an imaginary phonon (12 atoms, 432 k-points, 16-point q-mesh, spin-polarised): 47 min on 60 vCPUs (Intel Xeon).", "Together these used 48 vCPU-hours."]}}